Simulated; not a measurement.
{"material": "amorphous Be₀.₉Si₀.₁O₁.₁ on 4H-SiC", "family": "amorphous insulators on GaN and silicon carbide", "design": {"channel": "4H-SiC", "host": "Be", "guest": "Si", "share": 0.1, "nitrogen": 0}, "what": "one periodic stack of amorphous Be₀.₉Si₀.₁O₁.₁ and 4H-SiC(0001), with two interfaces", "formula": "Be59C120H24O83Si126", "method": "Quenched from the melt with the learned potential PET-MAD, and partly relaxed in r²SCAN with the channel's inner planes held. The barriers use this stack's line-up, HSE06 edges for the channel, and dielectric-dependent PBE0 edges for the vibrating glass. The channel is two mirrored halves, whose backs are capped with hydrogen and face each other across a gap.", "check_against_measurements": {"summary": "Barriers for holes were compared with 18 photoemission values from three groups, mostly of simple oxides on GaN. A change of insulator within one group's values was 0.63 eV off, against 1.03 eV for predicting no change, but among the metal oxides alone it was hardly better than predicting no change. Barriers for electrons failed the same check (1.6 eV off, no better than no change), and oxynitrides, the interface's own dipole and the other properties are unchecked.", "properties": {"barrier for holes": {"bar": "missed, with an error in a change of 0.63 eV, where 0.5 was allowed and predicting no change gives 1.03", "least_change_taken_as_resolved": "0.65 eV"}}, "failed": {"barrier for electrons": "an error in a change of 1.63 eV, against a bar of 0.50 and 1.60 for predicting no change"}}, "known_limit": "Against 12 measured cases on GaN and SiC, ten of this method's conduction edges were within about 0.8 eV, as often high as low. MgO's was about 3 eV too low, and that of an oxide of Al and Ti 1.5 eV too high. So a change in the barrier for electrons between insulators was no better than predicting none.", "caveats": ["By our own rule, a cell is partly crystallised if its cations' strongest Bragg peak is over half a perfect crystal's. Glassy ones have 0.15 to 0.4 of it, and some lie between.", "The hybrid's gaps of these glasses can miss those of real films by about 2 eV either way. Silica's is 9.9 eV against a measured 8.9 (Afanas'ev and Stesmans, 2000), and MgO's barriers on GaN are 2.3 eV for holes and 0.1 for electrons, against a measured 1.2 and 2.8 (Supardan and colleagues, 2019)."], "quench_ps": 14.1, "partly_crystallised": false, "strongest_bragg_peak_of_the_cations": 0.216, "barriers_ev": {"electrons": 2.433, "holes": 2.913}, "r2scan_gap_at_one_k_point_ev": 2.966, "largest_force_left_ev_angstrom": 0.128, "structure_from_learned_potential": {"lattice_angstrom": [[9.228, 5.328, 0.0], [-9.228, 5.328, 0.0], [0.0, 0.0, 43.425]], "sites_fractional": [["Si", 0.0007, 0.4976, 0.6303], ["Si", 0.1764, 0.8414, 0.6302], ["Si", 0.9968, 0.9967, 0.6313], ["Si", 0.1659, 0.3332, 0.6304], ["Si", 0.3319, 0.6694, 0.6313], ["Si", 0.3299, 0.1686, 0.6308], ["Si", 0.4983, 0.5038, 0.6311], ["Si", 0.6634, 0.8311, 0.6326], ["Si", 0.509, 0.009, 0.6315], ["Si", 0.6675, 0.3363, 0.6299], ["Si", 0.8375, 0.6607, 0.6339], ["Si", 0.8367, 0.1727, 0.6298], ["C", 0.1667, 0.669, 0.6171], ["C", 0.3403, 0.0076, 0.6163], ["C", 0.1641, 0.166, 0.6163], ["C", 0.3314, 0.5026, 0.6165], ["C", 0.4999, 0.8358, 0.6174], ["C", 0.4986, 0.3359, 0.6174], ["C", 0.6717, 0.6684, 0.6183], ["C", 0.8302, 0.9996, 0.6178], ["C", 0.6702, 0.1714, 0.6154], ["C", 0.8355, 0.4995, 0.616], ["C", 0.0022, 0.8315, 0.6181], ["C", 0.0031, 0.335, 0.6153], ["Si", 0.1666, 0.6669, 0.5731], ["Si", 0.3349, 0.0016, 0.5729], ["Si", 0.1661, 0.1665, 0.573], ["Si", 0.3328, 0.5006, 0.5731], ["Si", 0.5001, 0.8338, 0.5735], ["Si", 0.4995, 0.3337, 0.5733], ["Si", 0.6682, 0.6672, 0.574], ["Si", 0.8322, 0.9994, 0.5736], ["Si", 0.6671, 0.1673, 0.5726], ["Si", 0.8337, 0.5001, 0.5729], ["Si", 0.9998, 0.8323, 0.5738], ["Si", 0.0005, 0.3336, 0.5725], ["C", 0.1667, 0.5, 0.5587], ["C", 0.3333, 0.8333, 0.5587], ["C", 0.1667, 1.0, 0.5587], ["C", 0.3333, 0.3333, 0.5587], ["C", 0.5, 0.6667, 0.5587], ["C", 0.5, 0.1667, 0.5587], ["C", 0.6667, 0.5, 0.5587], ["C", 0.8333, 0.8333, 0.5587], ["C", 0.6667, 1.0, 0.5587], ["C", 0.8333, 0.3333, 0.5587], ["C", 0.0, 0.6667, 0.5587], ["C", 0.0, 0.1667, 0.5587], ["Si", 0.1667, 0.5, 0.5151], ["Si", 0.3333, 0.8333, 0.5151], ["Si", 0.1667, 1.0, 0.5151], ["Si", 0.3333, 0.3333, 0.5151], ["Si", 0.5, 0.6667, 0.5151], ["Si", 0.5, 0.1667, 0.5151], ["Si", 0.6667, 0.5, 0.5151], ["Si", 0.8333, 0.8333, 0.5151], ["Si", 0.6667, 1.0, 0.5151], ["Si", 0.8333, 0.3333, 0.5151], ["Si", 0.0, 0.6667, 0.5151], ["Si", 0.0, 0.1667, 0.5151], ["C", 0.1667, 0.6667, 0.5006], ["C", 0.3333, 0.0, 0.5006], ["C", 0.1667, 0.1667, 0.5006], ["C", 0.3333, 0.5, 0.5006], ["C", 0.5, 0.8333, 0.5006], ["C", 0.5, 0.3333, 0.5006], ["C", 0.6667, 0.6667, 0.5006], ["C", 0.8333, 0.0, 0.5006], ["C", 0.6667, 0.1667, 0.5006], ["C", 0.8333, 0.5, 0.5006], ["C", 0.0, 0.8333, 0.5006], ["C", 0.0, 0.3333, 0.5006], ["Si", 0.1667, 0.6667, 0.4571], ["Si", 0.3333, 0.0, 0.4571], ["Si", 0.1667, 0.1667, 0.4571], ["Si", 0.3333, 0.5, 0.4571], ["Si", 0.5, 0.8333, 0.4571], ["Si", 0.5, 0.3333, 0.4571], ["Si", 0.6667, 0.6667, 0.4571], ["Si", 0.8333, 0.0, 0.4571], ["Si", 0.6667, 0.1667, 0.4571], ["Si", 0.8333, 0.5, 0.4571], ["Si", 0.0, 0.8333, 0.4571], ["Si", 0.0, 0.3333, 0.4571], ["C", 1.0, 0.5, 0.4428], ["C", 0.1667, 0.8333, 0.4428], ["C", 0.0, 0.0, 0.4428], ["C", 0.1667, 0.3333, 0.4428], ["C", 0.3333, 0.6667, 0.4428], ["C", 0.3333, 0.1667, 0.4428], ["C", 0.5, 0.5, 0.4428], ["C", 0.6667, 0.8333, 0.4428], ["C", 0.5, 1.0, 0.4428], ["C", 0.6667, 0.3333, 0.4428], ["C", 0.8333, 0.6667, 0.4428], ["C", 0.8333, 0.1667, 0.4428], ["Si", 1.0, 0.5, 0.3991], ["Si", 0.1667, 0.8333, 0.3991], ["Si", 0.0, 0.0, 0.3991], ["Si", 0.1667, 0.3333, 0.3991], ["Si", 0.3333, 0.6667, 0.3991], ["Si", 0.3333, 0.1667, 0.3991], ["Si", 0.5, 0.5, 0.3991], ["Si", 0.6667, 0.8333, 0.3991], ["Si", 0.5, 1.0, 0.3991], ["Si", 0.6667, 0.3333, 0.3991], ["Si", 0.8333, 0.6667, 0.3991], ["Si", 0.8333, 0.1667, 0.3991], ["C", 0.1667, 0.6667, 0.3846], ["C", 0.3333, 0.0, 0.3846], ["C", 0.1667, 0.1667, 0.3846], ["C", 0.3333, 0.5, 0.3846], ["C", 0.5, 0.8333, 0.3846], ["C", 0.5, 0.3333, 0.3846], ["C", 0.6667, 0.6667, 0.3846], ["C", 0.8333, 0.0, 0.3846], ["C", 0.6667, 0.1667, 0.3846], ["C", 0.8333, 0.5, 0.3846], ["C", 0.0, 0.8333, 0.3846], ["C", 0.0, 0.3333, 0.3846], ["H", 0.1667, 0.6667, 0.36], ["H", 0.3333, 0.0, 0.36], ["H", 0.1667, 0.1667, 0.36], ["H", 0.3333, 0.5, 0.36], ["H", 0.5, 0.8333, 0.36], ["H", 0.5, 0.3333, 0.36], ["H", 0.6667, 0.6667, 0.36], ["H", 0.8333, 0.0, 0.36], ["H", 0.6667, 0.1667, 0.36], ["H", 0.8333, 0.5, 0.36], ["H", 0.0, 0.8333, 0.36], ["H", 0.0, 0.3333, 0.36], ["Si", 0.0096, 0.5047, 0.9993], ["Si", 0.1716, 0.8294, 0.9986], ["Si", 0.9977, 0.9971, 0.0008], ["Si", 0.1647, 0.3314, 0.9993], ["Si", 0.3379, 0.6696, 0.9996], ["Si", 0.329, 0.161, 0.0005], ["Si", 0.5051, 0.4997, 0.0003], ["Si", 0.6639, 0.8317, 0.9991], ["Si", 0.5077, 0.0082, 0.9995], ["Si", 0.6694, 0.3391, 0.002], ["Si", 0.8372, 0.6764, 0.9998], ["Si", 0.8368, 0.1755, 0.0006], ["C", 0.1715, 0.6666, 0.0152], ["C", 0.3366, 0.9993, 0.0138], ["C", 0.1649, 0.1661, 0.0144], ["C", 0.3354, 0.4991, 0.0127], ["C", 0.5024, 0.8376, 0.0139], ["C", 0.4983, 0.3307, 0.0147], ["C", 0.6665, 0.6679, 0.0152], ["C", 0.8318, 0.0015, 0.0131], ["C", 0.6704, 0.1725, 0.0153], ["C", 0.8391, 0.5061, 0.013], ["C", 0.0067, 0.8363, 0.0148], ["C", 0.0037, 0.3364, 0.0151], ["Si", 0.1673, 0.6666, 0.058], ["Si", 0.3337, 0.9994, 0.0576], ["Si", 0.1661, 0.1665, 0.058], ["Si", 0.3335, 0.4998, 0.0574], ["Si", 0.5002, 0.8341, 0.0577], ["Si", 0.4994, 0.3326, 0.0583], ["Si", 0.6664, 0.667, 0.0581], ["Si", 0.8328, 0.0, 0.0576], ["Si", 0.6671, 0.1674, 0.0585], ["Si", 0.835, 0.5016, 0.0575], ["Si", 0.0015, 0.8338, 0.0579], ["Si", 0.0008, 0.334, 0.0582], ["C", 0.1667, 0.5, 0.0724], ["C", 0.3333, 0.8333, 0.0724], ["C", 0.1667, 1.0, 0.0724], ["C", 0.3333, 0.3333, 0.0724], ["C", 0.5, 0.6667, 0.0724], ["C", 0.5, 0.1667, 0.0724], ["C", 0.6667, 0.5, 0.0724], ["C", 0.8333, 0.8333, 0.0724], ["C", 0.6667, 1.0, 0.0724], ["C", 0.8333, 0.3333, 0.0724], ["C", 0.0, 0.6667, 0.0724], ["C", 0.0, 0.1667, 0.0724], ["Si", 0.1667, 0.5, 0.116], ["Si", 0.3333, 0.8333, 0.116], ["Si", 0.1667, 1.0, 0.116], ["Si", 0.3333, 0.3333, 0.116], ["Si", 0.5, 0.6667, 0.116], ["Si", 0.5, 0.1667, 0.116], ["Si", 0.6667, 0.5, 0.116], ["Si", 0.8333, 0.8333, 0.116], ["Si", 0.6667, 1.0, 0.116], ["Si", 0.8333, 0.3333, 0.116], ["Si", 0.0, 0.6667, 0.116], ["Si", 0.0, 0.1667, 0.116], ["C", 0.1667, 0.6667, 0.1305], ["C", 0.3333, 0.0, 0.1305], ["C", 0.1667, 0.1667, 0.1305], ["C", 0.3333, 0.5, 0.1305], ["C", 0.5, 0.8333, 0.1305], ["C", 0.5, 0.3333, 0.1305], ["C", 0.6667, 0.6667, 0.1305], ["C", 0.8333, 0.0, 0.1305], ["C", 0.6667, 0.1667, 0.1305], ["C", 0.8333, 0.5, 0.1305], ["C", 0.0, 0.8333, 0.1305], ["C", 0.0, 0.3333, 0.1305], ["Si", 0.1667, 0.6667, 0.174], ["Si", 0.3333, 0.0, 0.174], ["Si", 0.1667, 0.1667, 0.174], ["Si", 0.3333, 0.5, 0.174], ["Si", 0.5, 0.8333, 0.174], ["Si", 0.5, 0.3333, 0.174], ["Si", 0.6667, 0.6667, 0.174], ["Si", 0.8333, 0.0, 0.174], ["Si", 0.6667, 0.1667, 0.174], ["Si", 0.8333, 0.5, 0.174], ["Si", 0.0, 0.8333, 0.174], ["Si", 0.0, 0.3333, 0.174], ["C", 1.0, 0.5, 0.1883], ["C", 0.1667, 0.8333, 0.1883], ["C", 0.0, 0.0, 0.1883], ["C", 0.1667, 0.3333, 0.1883], ["C", 0.3333, 0.6667, 0.1883], ["C", 0.3333, 0.1667, 0.1883], ["C", 0.5, 0.5, 0.1883], ["C", 0.6667, 0.8333, 0.1883], ["C", 0.5, 1.0, 0.1883], ["C", 0.6667, 0.3333, 0.1883], ["C", 0.8333, 0.6667, 0.1883], ["C", 0.8333, 0.1667, 0.1883], ["Si", 1.0, 0.5, 0.2319], ["Si", 0.1667, 0.8333, 0.2319], ["Si", 0.0, 0.0, 0.2319], ["Si", 0.1667, 0.3333, 0.2319], ["Si", 0.3333, 0.6667, 0.2319], ["Si", 0.3333, 0.1667, 0.2319], ["Si", 0.5, 0.5, 0.2319], ["Si", 0.6667, 0.8333, 0.2319], ["Si", 0.5, 1.0, 0.2319], ["Si", 0.6667, 0.3333, 0.2319], ["Si", 0.8333, 0.6667, 0.2319], ["Si", 0.8333, 0.1667, 0.2319], ["C", 0.1667, 0.6667, 0.2465], ["C", 0.3333, 0.0, 0.2465], ["C", 0.1667, 0.1667, 0.2465], ["C", 0.3333, 0.5, 0.2465], ["C", 0.5, 0.8333, 0.2465], ["C", 0.5, 0.3333, 0.2465], ["C", 0.6667, 0.6667, 0.2465], ["C", 0.8333, 0.0, 0.2465], ["C", 0.6667, 0.1667, 0.2465], ["C", 0.8333, 0.5, 0.2465], ["C", 0.0, 0.8333, 0.2465], ["C", 0.0, 0.3333, 0.2465], ["H", 0.1667, 0.6667, 0.2711], ["H", 0.3333, 0.0, 0.2711], ["H", 0.1667, 0.1667, 0.2711], ["H", 0.3333, 0.5, 0.2711], ["H", 0.5, 0.8333, 0.2711], ["H", 0.5, 0.3333, 0.2711], ["H", 0.6667, 0.6667, 0.2711], ["H", 0.8333, 0.0, 0.2711], ["H", 0.6667, 0.1667, 0.2711], ["H", 0.8333, 0.5, 0.2711], ["H", 0.0, 0.8333, 0.2711], ["H", 0.0, 0.3333, 0.2711], ["O", 0.7756, 0.6903, 0.8639], ["O", 0.8224, 0.977, 0.7156], ["O", 0.1381, 0.5867, 0.7624], ["O", 0.1808, 0.8078, 0.962], ["Si", 0.1302, 0.893, 0.8504], ["O", 0.5199, 0.4864, 0.9626], ["O", 0.4555, 0.7617, 0.7695], ["O", 0.0404, 0.5056, 0.9617], ["O", 0.5645, 0.2071, 0.8621], ["O", 0.8754, 0.3239, 0.7681], ["O", 0.721, 0.0154, 0.7708], ["Be", 0.873, 0.6528, 0.8402], ["Be", 0.4775, 0.6758, 0.7965], ["O", 0.3769, 0.0256, 0.7151], ["O", 0.6313, 0.4977, 0.7202], ["Be", 0.8076, 0.3893, 0.7928], ["O", 0.5348, 0.973, 0.8312], ["Be", 0.0009, 0.3441, 0.9481], ["Be", 0.5428, 0.2043, 0.8988], ["Be", 0.8027, 0.176, 0.7911], ["O", 0.5423, 0.0427, 0.962], ["O", 0.539, 0.6242, 0.9006], ["O", 0.4892, 0.3119, 0.9167], ["Be", 0.276, 0.4207, 0.7874], ["Be", 0.8884, 0.8902, 0.877], ["Be", 0.5018, 0.7692, 0.9426], ["O", 0.8433, 0.2004, 0.6673], ["Be", 0.1547, 0.1276, 0.8805], ["Be", 0.9709, 0.0253, 0.6988], ["Be", 0.9794, 0.5236, 0.8479], ["O", 0.14, 0.9572, 0.8146], ["O", 0.3498, 0.328, 0.7189], ["Be", 0.8955, 0.7621, 0.7779], ["Be", 0.3461, 0.7546, 0.8939], ["O", 0.8033, 0.182, 0.864], ["O", 0.5409, 0.0427, 0.6688], ["Be", 0.139, 0.0713, 0.948], ["Be", 0.0037, 0.3322, 0.683], ["Si", 0.7045, 0.6643, 0.8983], ["O", 0.2554, 0.4252, 0.9063], ["Be", 0.5546, 0.9371, 0.7613], ["Be", 0.2765, 0.122, 0.7998], ["O", 0.592, 0.7486, 0.8216], ["O", 0.0406, 0.7695, 0.7674], ["O", 0.4527, 0.4814, 0.7698], ["O", 0.9899, 0.3178, 0.7197], ["O", 0.3008, 0.1888, 0.8624], ["Be", 0.7449, 0.4859, 0.7401], ["O", 0.8396, 0.2151, 0.9633], ["Be", 0.2869, 0.5646, 0.8437], ["O", 0.9867, 0.0933, 0.7621], ["Be", 0.0882, 0.6818, 0.7459], ["O", 0.8321, 0.7047, 0.964], ["O", 0.1938, 0.6675, 0.9098], ["Be", 0.6952, 0.2016, 0.6804], ["Be", 0.2381, 0.2532, 0.6885], ["Be", 0.4654, 0.7412, 0.7356], ["Be", 0.5307, 0.0365, 0.709], ["O", 0.2218, 0.8633, 0.6675], ["Be", 0.5722, 0.2818, 0.8287], ["Be", 0.6894, 0.1969, 0.9496], ["O", 0.1889, 0.1568, 0.9179], ["O", 0.841, 0.6239, 0.6711], ["Be", 0.6559, 0.1364, 0.8456], ["O", 0.8234, 0.709, 0.8107], ["Be", 0.3529, 0.8578, 0.8369], ["Be", 0.1246, 0.3622, 0.8815], ["O", 0.3328, 0.6779, 0.6701], ["O", 0.3482, 0.6806, 0.9618], ["Be", 0.3882, 0.1155, 0.8531], ["Be", 0.2274, 0.7344, 0.6856], ["Be", 0.038, 0.2049, 0.7886], ["O", 0.8587, 0.4954, 0.8238], ["Be", 0.1491, 0.8354, 0.7944], ["Si", 0.8421, 0.2972, 0.8921], ["O", 0.0841, 0.2169, 0.8635], ["O", 0.6561, 0.8228, 0.9611], ["Be", 0.726, 0.4768, 0.6899], ["Be", 0.672, 0.9077, 0.6996], ["Be", 0.474, 0.6468, 0.6814], ["Be", 0.4541, 0.9719, 0.9303], ["O", 0.4816, 0.0254, 0.7688], ["O", 0.0579, 0.9521, 0.8751], ["Be", 0.5199, 0.0783, 0.8023], ["Be", 0.3963, 0.5008, 0.8876], ["O", 0.1367, 0.3153, 0.9613], ["Be", 0.2682, 0.2994, 0.8456], ["Be", 0.7321, 0.5337, 0.8048], ["Si", 0.4786, 0.4808, 0.7318], ["Be", 0.207, 0.3082, 0.9294], ["O", 0.4618, 0.6165, 0.7183], ["O", 0.4072, 0.0638, 0.9133], ["O", 0.3507, 0.4655, 0.8539], ["O", 0.9838, 0.9807, 0.6678], ["Be", 0.8327, 0.8356, 0.9477], ["Be", 0.9162, 0.1246, 0.8465], ["Be", 0.3804, 0.0546, 0.7498], ["O", 0.8002, 0.8068, 0.76], ["Be", 0.3515, 0.1628, 0.9262], ["O", 0.6728, 0.3351, 0.6679], ["Be", 0.047, 0.4208, 0.7574], ["O", 0.1389, 0.3428, 0.7667], ["Be", 0.4534, 0.3924, 0.8002], ["O", 0.259, 0.792, 0.8059], ["O", 0.5822, 0.4265, 0.8194], ["Be", 0.056, 0.2298, 0.7369], ["O", 0.6825, 0.1792, 0.7156], ["O", 0.2823, 0.2887, 0.8072], ["O", 0.8321, 0.9456, 0.8501], ["O", 0.9867, 0.3217, 0.911], ["O", 0.1157, 0.1454, 0.714], ["O", 0.4229, 0.144, 0.8153], ["O", 0.2973, 0.1397, 0.9632], ["O", 0.0349, 0.7169, 0.8502], ["O", 0.1202, 0.4991, 0.8588], ["Be", 0.7496, 0.7905, 0.832], ["Be", 0.5366, 0.8309, 0.8409], ["Be", 0.2619, 0.6691, 0.7866], ["O", 0.7258, 0.5446, 0.9172], ["O", 0.9048, 0.4677, 0.8823], ["O", 0.151, 0.3207, 0.6687], ["Si", 0.8255, 0.9638, 0.7542], ["O", 0.6983, 0.2318, 0.9141], ["O", 0.3052, 0.1559, 0.669], ["O", 0.0078, 0.4835, 0.6682], ["O", 0.2966, 0.9403, 0.8582], ["O", 0.631, 0.8101, 0.6706], ["Be", 0.8285, 0.3011, 0.7303], ["O", 0.4828, 0.5162, 0.6677], ["Be", 0.249, 0.1808, 0.7362], ["O", 0.7498, 0.478, 0.7735], ["O", 0.6869, 0.2183, 0.8097], ["Be", 0.0778, 0.5483, 0.8908], ["O", 0.472, 0.8496, 0.9163], ["O", 0.9883, 0.9868, 0.9623], ["Be", 0.1848, 0.6727, 0.9463], ["O", 0.6638, 0.3403, 0.963], ["O", 0.111, 0.6835, 0.7104], ["O", 0.2847, 0.1139, 0.7628], ["Si", 0.6044, 0.4298, 0.94], ["Be", 0.9686, 0.57, 0.694], ["O", 0.5434, 0.8937, 0.7206], ["O", 0.308, 0.5656, 0.8054], ["O", 0.8402, 0.4645, 0.7162], ["O", 0.9282, 0.1837, 0.8123], ["O", 0.3795, 0.7388, 0.8576], ["Be", 0.3058, 0.0187, 0.6846], ["O", 0.8167, 0.8296, 0.9113]]}, "structure_after_r2scan": {"lattice_angstrom": [[9.228, 5.328, 0.0], [-9.228, 5.328, 0.0], [0.0, 0.0, 43.425]], "sites_fractional": [["Si", 0.9981, 0.4948, 0.6303], ["Si", 0.1732, 0.838, 0.6302], ["Si", 0.9942, 0.9934, 0.6315], ["Si", 0.1635, 0.33, 0.6304], ["Si", 0.3297, 0.6664, 0.6313], ["Si", 0.3271, 0.165, 0.6308], ["Si", 0.4959, 0.5005, 0.6312], ["Si", 0.6611, 0.828, 0.6326], ["Si", 0.5062, 0.0052, 0.6315], ["Si", 0.6649, 0.333, 0.63], ["Si", 0.8346, 0.6577, 0.634], ["Si", 0.8342, 0.1696, 0.6299], ["C", 0.1643, 0.666, 0.6171], ["C", 0.3376, 0.0041, 0.6164], ["C", 0.1615, 0.1628, 0.6164], ["C", 0.3293, 0.4994, 0.6165], ["C", 0.4978, 0.8327, 0.6173], ["C", 0.4961, 0.3326, 0.6175], ["C", 0.669, 0.6653, 0.6182], ["C", 0.8282, 0.997, 0.6178], ["C", 0.6676, 0.1682, 0.6155], ["C", 0.8328, 0.4966, 0.6161], ["C", 0.9995, 0.8287, 0.6181], ["C", 0.0008, 0.3323, 0.6154], ["Si", 0.1663, 0.6666, 0.5732], ["Si", 0.3348, 0.0015, 0.573], ["Si", 0.1659, 0.1663, 0.5731], ["Si", 0.3325, 0.5003, 0.5732], ["Si", 0.4999, 0.8337, 0.5735], ["Si", 0.4993, 0.3334, 0.5734], ["Si", 0.6681, 0.667, 0.574], ["Si", 0.832, 0.9993, 0.5737], ["Si", 0.6669, 0.1671, 0.5727], ["Si", 0.8336, 0.4998, 0.5731], ["Si", 0.9997, 0.832, 0.5738], ["Si", 0.0004, 0.3334, 0.5726], ["C", 0.1667, 0.5, 0.5587], ["C", 0.3333, 0.8333, 0.5587], ["C", 0.1667, 1.0, 0.5587], ["C", 0.3333, 0.3333, 0.5587], ["C", 0.5, 0.6667, 0.5587], ["C", 0.5, 0.1667, 0.5587], ["C", 0.6667, 0.5, 0.5587], ["C", 0.8333, 0.8333, 0.5587], ["C", 0.6667, 1.0, 0.5587], ["C", 0.8333, 0.3333, 0.5587], ["C", 0.0, 0.6667, 0.5587], ["C", 0.0, 0.1667, 0.5587], ["Si", 0.1667, 0.5, 0.5151], ["Si", 0.3333, 0.8333, 0.5151], ["Si", 0.1667, 1.0, 0.5151], ["Si", 0.3333, 0.3333, 0.5151], ["Si", 0.5, 0.6667, 0.5151], ["Si", 0.5, 0.1667, 0.5151], ["Si", 0.6667, 0.5, 0.5151], ["Si", 0.8333, 0.8333, 0.5151], ["Si", 0.6667, 1.0, 0.5151], ["Si", 0.8333, 0.3333, 0.5151], ["Si", 0.0, 0.6667, 0.5151], ["Si", 0.0, 0.1667, 0.5151], ["C", 0.1667, 0.6667, 0.5006], ["C", 0.3333, 0.0, 0.5006], ["C", 0.1667, 0.1667, 0.5006], ["C", 0.3333, 0.5, 0.5006], ["C", 0.5, 0.8333, 0.5006], ["C", 0.5, 0.3333, 0.5006], ["C", 0.6667, 0.6667, 0.5006], ["C", 0.8333, 0.0, 0.5006], ["C", 0.6667, 0.1667, 0.5006], ["C", 0.8333, 0.5, 0.5006], ["C", 0.0, 0.8333, 0.5006], ["C", 0.0, 0.3333, 0.5006], ["Si", 0.1667, 0.6667, 0.4571], ["Si", 0.3333, 0.0, 0.4571], ["Si", 0.1667, 0.1667, 0.4571], ["Si", 0.3333, 0.5, 0.4571], ["Si", 0.5, 0.8333, 0.4571], ["Si", 0.5, 0.3333, 0.4571], ["Si", 0.6667, 0.6667, 0.4571], ["Si", 0.8333, 0.0, 0.4571], ["Si", 0.6667, 0.1667, 0.4571], ["Si", 0.8333, 0.5, 0.4571], ["Si", 0.0, 0.8333, 0.4571], ["Si", 0.0, 0.3333, 0.4571], ["C", 1.0, 0.5, 0.4428], ["C", 0.1667, 0.8333, 0.4428], ["C", 0.0, 0.0, 0.4428], ["C", 0.1667, 0.3333, 0.4428], ["C", 0.3333, 0.6667, 0.4428], ["C", 0.3333, 0.1667, 0.4428], ["C", 0.5, 0.5, 0.4428], ["C", 0.6667, 0.8333, 0.4428], ["C", 0.5, 1.0, 0.4428], ["C", 0.6667, 0.3333, 0.4428], ["C", 0.8333, 0.6667, 0.4428], ["C", 0.8333, 0.1667, 0.4428], ["Si", 1.0, 0.5, 0.3991], ["Si", 0.1667, 0.8333, 0.3991], ["Si", 0.0, 0.0, 0.3991], ["Si", 0.1667, 0.3333, 0.3991], ["Si", 0.3333, 0.6667, 0.3991], ["Si", 0.3333, 0.1667, 0.3991], ["Si", 0.5, 0.5, 0.3991], ["Si", 0.6667, 0.8333, 0.3991], ["Si", 0.5, 1.0, 0.3991], ["Si", 0.6667, 0.3333, 0.3991], ["Si", 0.8333, 0.6667, 0.3991], ["Si", 0.8333, 0.1667, 0.3991], ["C", 0.1667, 0.6667, 0.3846], ["C", 0.3333, 0.0, 0.3846], ["C", 0.1667, 0.1667, 0.3846], ["C", 0.3333, 0.5, 0.3846], ["C", 0.5, 0.8333, 0.3846], ["C", 0.5, 0.3333, 0.3846], ["C", 0.6667, 0.6667, 0.3846], ["C", 0.8333, 0.0, 0.3846], ["C", 0.6667, 0.1667, 0.3846], ["C", 0.8333, 0.5, 0.3846], ["C", 0.0, 0.8333, 0.3846], ["C", 0.0, 0.3333, 0.3846], ["H", 0.1667, 0.6667, 0.36], ["H", 0.3333, 0.0, 0.36], ["H", 0.1667, 0.1667, 0.36], ["H", 0.3333, 0.5, 0.36], ["H", 0.5, 0.8333, 0.36], ["H", 0.5, 0.3333, 0.36], ["H", 0.6667, 0.6667, 0.36], ["H", 0.8333, 0.0, 0.36], ["H", 0.6667, 0.1667, 0.36], ["H", 0.8333, 0.5, 0.36], ["H", 0.0, 0.8333, 0.36], ["H", 0.0, 0.3333, 0.36], ["Si", 0.0061, 0.5019, 0.9993], ["Si", 0.1687, 0.8274, 0.9984], ["Si", 0.9945, 0.9944, 0.0008], ["Si", 0.1619, 0.3292, 0.9994], ["Si", 0.3348, 0.6674, 0.9995], ["Si", 0.3259, 0.1587, 0.0005], ["Si", 0.5021, 0.4971, 0.0003], ["Si", 0.6611, 0.8294, 0.9992], ["Si", 0.5043, 0.0054, 0.9996], ["Si", 0.6661, 0.3364, 0.002], ["Si", 0.8339, 0.6736, 0.9996], ["Si", 0.834, 0.1728, 0.0006], ["C", 0.1684, 0.6645, 0.015], ["C", 0.3336, 0.9973, 0.0138], ["C", 0.1621, 0.1638, 0.0143], ["C", 0.3329, 0.4972, 0.0125], ["C", 0.4997, 0.8354, 0.0139], ["C", 0.4953, 0.3283, 0.0146], ["C", 0.6638, 0.6654, 0.0151], ["C", 0.8292, 0.9994, 0.0131], ["C", 0.6676, 0.1701, 0.0152], ["C", 0.8359, 0.5035, 0.0128], ["C", 0.0036, 0.8335, 0.0146], ["C", 0.0009, 0.334, 0.0151], ["Si", 0.1671, 0.6664, 0.0579], ["Si", 0.3335, 0.9991, 0.0575], ["Si", 0.1659, 0.1663, 0.0579], ["Si", 0.3333, 0.4996, 0.0572], ["Si", 0.5, 0.834, 0.0576], ["Si", 0.499, 0.3323, 0.0581], ["Si", 0.6661, 0.6668, 0.0579], ["Si", 0.8325, 0.9999, 0.0575], ["Si", 0.6668, 0.1673, 0.0583], ["Si", 0.8349, 0.5015, 0.0573], ["Si", 0.0015, 0.8335, 0.0577], ["Si", 0.0007, 0.3339, 0.0581], ["C", 0.1667, 0.5, 0.0724], ["C", 0.3333, 0.8333, 0.0724], ["C", 0.1667, 1.0, 0.0724], ["C", 0.3333, 0.3333, 0.0724], ["C", 0.5, 0.6667, 0.0724], ["C", 0.5, 0.1667, 0.0724], ["C", 0.6667, 0.5, 0.0724], ["C", 0.8333, 0.8333, 0.0724], ["C", 0.6667, 1.0, 0.0724], ["C", 0.8333, 0.3333, 0.0724], ["C", 0.0, 0.6667, 0.0724], ["C", 0.0, 0.1667, 0.0724], ["Si", 0.1667, 0.5, 0.116], ["Si", 0.3333, 0.8333, 0.116], ["Si", 0.1667, 1.0, 0.116], ["Si", 0.3333, 0.3333, 0.116], ["Si", 0.5, 0.6667, 0.116], ["Si", 0.5, 0.1667, 0.116], ["Si", 0.6667, 0.5, 0.116], ["Si", 0.8333, 0.8333, 0.116], ["Si", 0.6667, 1.0, 0.116], ["Si", 0.8333, 0.3333, 0.116], ["Si", 0.0, 0.6667, 0.116], ["Si", 0.0, 0.1667, 0.116], ["C", 0.1667, 0.6667, 0.1305], ["C", 0.3333, 0.0, 0.1305], ["C", 0.1667, 0.1667, 0.1305], ["C", 0.3333, 0.5, 0.1305], ["C", 0.5, 0.8333, 0.1305], ["C", 0.5, 0.3333, 0.1305], ["C", 0.6667, 0.6667, 0.1305], ["C", 0.8333, 0.0, 0.1305], ["C", 0.6667, 0.1667, 0.1305], ["C", 0.8333, 0.5, 0.1305], ["C", 0.0, 0.8333, 0.1305], ["C", 0.0, 0.3333, 0.1305], ["Si", 0.1667, 0.6667, 0.174], ["Si", 0.3333, 0.0, 0.174], ["Si", 0.1667, 0.1667, 0.174], ["Si", 0.3333, 0.5, 0.174], ["Si", 0.5, 0.8333, 0.174], ["Si", 0.5, 0.3333, 0.174], ["Si", 0.6667, 0.6667, 0.174], ["Si", 0.8333, 0.0, 0.174], ["Si", 0.6667, 0.1667, 0.174], ["Si", 0.8333, 0.5, 0.174], ["Si", 0.0, 0.8333, 0.174], ["Si", 0.0, 0.3333, 0.174], ["C", 1.0, 0.5, 0.1883], ["C", 0.1667, 0.8333, 0.1883], ["C", 0.0, 0.0, 0.1883], ["C", 0.1667, 0.3333, 0.1883], ["C", 0.3333, 0.6667, 0.1883], ["C", 0.3333, 0.1667, 0.1883], ["C", 0.5, 0.5, 0.1883], ["C", 0.6667, 0.8333, 0.1883], ["C", 0.5, 1.0, 0.1883], ["C", 0.6667, 0.3333, 0.1883], ["C", 0.8333, 0.6667, 0.1883], ["C", 0.8333, 0.1667, 0.1883], ["Si", 1.0, 0.5, 0.2319], ["Si", 0.1667, 0.8333, 0.2319], ["Si", 0.0, 0.0, 0.2319], ["Si", 0.1667, 0.3333, 0.2319], ["Si", 0.3333, 0.6667, 0.2319], ["Si", 0.3333, 0.1667, 0.2319], ["Si", 0.5, 0.5, 0.2319], ["Si", 0.6667, 0.8333, 0.2319], ["Si", 0.5, 1.0, 0.2319], ["Si", 0.6667, 0.3333, 0.2319], ["Si", 0.8333, 0.6667, 0.2319], ["Si", 0.8333, 0.1667, 0.2319], ["C", 0.1667, 0.6667, 0.2465], ["C", 0.3333, 0.0, 0.2465], ["C", 0.1667, 0.1667, 0.2465], ["C", 0.3333, 0.5, 0.2465], ["C", 0.5, 0.8333, 0.2465], ["C", 0.5, 0.3333, 0.2465], ["C", 0.6667, 0.6667, 0.2465], ["C", 0.8333, 0.0, 0.2465], ["C", 0.6667, 0.1667, 0.2465], ["C", 0.8333, 0.5, 0.2465], ["C", 0.0, 0.8333, 0.2465], ["C", 0.0, 0.3333, 0.2465], ["H", 0.1667, 0.6667, 0.2711], ["H", 0.3333, 0.0, 0.2711], ["H", 0.1667, 0.1667, 0.2711], ["H", 0.3333, 0.5, 0.2711], ["H", 0.5, 0.8333, 0.2711], ["H", 0.5, 0.3333, 0.2711], ["H", 0.6667, 0.6667, 0.2711], ["H", 0.8333, 0.0, 0.2711], ["H", 0.6667, 0.1667, 0.2711], ["H", 0.8333, 0.5, 0.2711], ["H", 0.0, 0.8333, 0.2711], ["H", 0.0, 0.3333, 0.2711], ["O", 0.7694, 0.6825, 0.8639], ["O", 0.8172, 0.9708, 0.7156], ["O", 0.1312, 0.5793, 0.7623], ["O", 0.1782, 0.8059, 0.9618], ["Si", 0.1232, 0.8847, 0.8506], ["O", 0.5157, 0.4823, 0.9626], ["O", 0.4486, 0.7543, 0.7694], ["O", 0.0365, 0.5015, 0.9616], ["O", 0.5577, 0.2001, 0.8621], ["O", 0.8694, 0.3168, 0.7681], ["O", 0.7146, 0.0081, 0.7708], ["Be", 0.8662, 0.6445, 0.8402], ["Be", 0.4701, 0.6685, 0.7965], ["O", 0.3715, 0.0188, 0.7151], ["O", 0.6257, 0.4908, 0.7201], ["Be", 0.8008, 0.3815, 0.7927], ["O", 0.5284, 0.9658, 0.8312], ["Be", 0.996, 0.3395, 0.9483], ["Be", 0.5371, 0.1986, 0.8989], ["Be", 0.796, 0.1687, 0.7912], ["O", 0.5377, 0.0384, 0.962], ["O", 0.5327, 0.6162, 0.9003], ["O", 0.4837, 0.307, 0.9167], ["Be", 0.2693, 0.413, 0.7872], ["Be", 0.8817, 0.8832, 0.8769], ["Be", 0.4975, 0.7674, 0.9429], ["O", 0.8393, 0.1963, 0.6675], ["Be", 0.1479, 0.1197, 0.8805], ["Be", 0.9656, 0.0173, 0.699], ["Be", 0.9724, 0.5153, 0.8481], ["O", 0.1324, 0.9488, 0.8148], ["O", 0.344, 0.3215, 0.7187], ["Be", 0.8883, 0.7543, 0.778], ["Be", 0.3402, 0.7505, 0.8939], ["O", 0.7968, 0.1751, 0.8641], ["O", 0.5375, 0.0372, 0.6688], ["Be", 0.1333, 0.0665, 0.9481], ["Be", 0.0001, 0.3279, 0.6828], ["Si", 0.6985, 0.6575, 0.8983], ["O", 0.2498, 0.4177, 0.9062], ["Be", 0.5481, 0.9296, 0.7615], ["Be", 0.2691, 0.1137, 0.7998], ["O", 0.5847, 0.7413, 0.8215], ["O", 0.033, 0.761, 0.7675], ["O", 0.4466, 0.4731, 0.7696], ["O", 0.9851, 0.3116, 0.7196], ["O", 0.2938, 0.1808, 0.8623], ["Be", 0.7394, 0.4795, 0.7399], ["O", 0.8352, 0.211, 0.9633], ["Be", 0.2804, 0.5573, 0.8437], ["O", 0.9802, 0.086, 0.7622], ["Be", 0.0826, 0.6757, 0.7459], ["O", 0.8274, 0.7011, 0.9638], ["O", 0.1878, 0.6622, 0.9096], ["Be", 0.6907, 0.1963, 0.6803], ["Be", 0.2319, 0.2458, 0.6883], ["Be", 0.4593, 0.7347, 0.7355], ["Be", 0.5255, 0.0303, 0.7089], ["O", 0.2176, 0.8575, 0.6675], ["Be", 0.5652, 0.2738, 0.8287], ["Be", 0.685, 0.1922, 0.9498], ["O", 0.1829, 0.1508, 0.9178], ["O", 0.837, 0.6198, 0.6712], ["Be", 0.6494, 0.1292, 0.8457], ["O", 0.8161, 0.7006, 0.8108], ["Be", 0.3463, 0.8501, 0.8369], ["Be", 0.1181, 0.3543, 0.8816], ["O", 0.328, 0.6716, 0.6702], ["O", 0.3436, 0.6783, 0.9617], ["Be", 0.3812, 0.1074, 0.8531], ["Be", 0.2222, 0.7279, 0.6855], ["Be", 0.0312, 0.1977, 0.7886], ["O", 0.8523, 0.4872, 0.8237], ["Be", 0.1404, 0.826, 0.7948], ["Si", 0.8356, 0.2902, 0.8922], ["O", 0.0775, 0.2093, 0.8635], ["O", 0.6518, 0.8206, 0.9611], ["Be", 0.7218, 0.4722, 0.6896], ["Be", 0.6675, 0.9029, 0.6994], ["Be", 0.4698, 0.6413, 0.6813], ["Be", 0.4481, 0.9672, 0.9305], ["O", 0.4744, 0.0173, 0.7689], ["O", 0.0511, 0.9441, 0.8753], ["Be", 0.5124, 0.0703, 0.8023], ["Be", 0.3902, 0.4924, 0.8874], ["O", 0.1317, 0.3102, 0.9613], ["Be", 0.2615, 0.2916, 0.8455], ["Be", 0.7251, 0.5254, 0.8048], ["Si", 0.4731, 0.4741, 0.7315], ["Be", 0.2015, 0.3021, 0.9296], ["O", 0.457, 0.6104, 0.7182], ["O", 0.4007, 0.0582, 0.9133], ["O", 0.3437, 0.4575, 0.8538], ["O", 0.9794, 0.9745, 0.6679], ["Be", 0.8271, 0.8316, 0.9476], ["Be", 0.9093, 0.117, 0.8465], ["Be", 0.3731, 0.046, 0.7498], ["O", 0.7938, 0.7996, 0.76], ["Be", 0.346, 0.1578, 0.9263], ["O", 0.6683, 0.3301, 0.668], ["Be", 0.0411, 0.4137, 0.7573], ["O", 0.1325, 0.3351, 0.7665], ["Be", 0.4465, 0.3834, 0.8], ["O", 0.2524, 0.7846, 0.8058], ["O", 0.5751, 0.418, 0.8193], ["Be", 0.0495, 0.2221, 0.7368], ["O", 0.6771, 0.1734, 0.7156], ["O", 0.2753, 0.2809, 0.8072], ["O", 0.8257, 0.9381, 0.8498], ["O", 0.9806, 0.3153, 0.911], ["O", 0.1101, 0.138, 0.7141], ["O", 0.4156, 0.1361, 0.8152], ["O", 0.292, 0.1358, 0.9632], ["O", 0.0278, 0.7086, 0.8502], ["O", 0.1136, 0.491, 0.8589], ["Be", 0.7421, 0.7823, 0.8321], ["Be", 0.531, 0.8243, 0.8412], ["Be", 0.2545, 0.6614, 0.7865], ["O", 0.7206, 0.5388, 0.9172], ["O", 0.898, 0.4604, 0.8824], ["O", 0.1467, 0.3153, 0.6687], ["Si", 0.8191, 0.9566, 0.7542], ["O", 0.692, 0.2248, 0.9142], ["O", 0.301, 0.1502, 0.669], ["O", 0.0049, 0.4798, 0.6683], ["O", 0.2899, 0.9323, 0.8582], ["O", 0.627, 0.8053, 0.6705], ["Be", 0.8235, 0.2944, 0.7301], ["O", 0.4801, 0.5117, 0.6677], ["Be", 0.244, 0.174, 0.7361], ["O", 0.743, 0.4703, 0.7733], ["O", 0.6796, 0.2106, 0.8097], ["Be", 0.0716, 0.5421, 0.8908], ["O", 0.4665, 0.8457, 0.9163], ["O", 0.9829, 0.9832, 0.9623], ["Be", 0.1796, 0.6693, 0.9462], ["O", 0.6587, 0.3355, 0.9629], ["O", 0.1058, 0.6785, 0.7104], ["O", 0.2799, 0.1078, 0.7628], ["Si", 0.599, 0.4247, 0.9401], ["Be", 0.964, 0.5647, 0.6939], ["O", 0.539, 0.8878, 0.7207], ["O", 0.3002, 0.5575, 0.8053], ["O", 0.8354, 0.4588, 0.7161], ["O", 0.9218, 0.1776, 0.8123], ["O", 0.3733, 0.7316, 0.8577], ["Be", 0.3023, 0.0132, 0.6843], ["O", 0.8094, 0.8235, 0.9111]]}, "definitions": "The barrier for holes is the channel's valence edge less the insulator's, and that for electrons is the insulator's conduction edge less the channel's. By our own rule, the glass's valence edge passes over one filled level for every 20 anions, which in oxides usually puts it 0.2 to 0.7 eV under the highest, and with nitrogen can put it further. Its conduction edge passes over up to as many empty levels that are spread over fewer than ten atoms.", "run_times": ["r²SCAN and HSE06 on the channel's crystal (8 atoms): 8 s on 16 vCPUs (Intel Xeon).", "melt, quench and vibrations of the glass with PET-MAD, 6 runs (145 atoms): 2,583 to 5,007 s each on 4 vCPUs (AMD EPYC).", "r²SCAN relaxation of the glass in the DFT code, 6 runs (145 atoms): 66 to 202 s each on 16 vCPUs (AMD EPYC).", "levels of the glass in the DFT code, once with HSE06 and twice with dielectric-dependent PBE0, 6 runs (145 atoms): 202 to 421 s each on 16 vCPUs (AMD EPYC, Intel Xeon).", "melt and quench of the insulator on the channel with PET-MAD, 10 runs (316 atoms): 1,033 to 3,113 s each on 16 vCPUs (AMD EPYC, Intel Xeon).", "r²SCAN relaxation of the stack in the DFT code, 10 runs (412 atoms): 125 to 394 s each on 16 vCPUs (AMD EPYC, Intel Xeon)."]}